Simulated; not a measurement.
{"formula": "BaAg3Ga2", "space_group": "C2/m", "property": "electric field gradients and quadrupole couplings", "method": {"name": "r²SCAN", "program": "dft", "known_error": "In our tests on 74 crystals, 83 quadrupole couplings of various elements lay typically 10% from the measured ones, and within 25% four times in five, though small ones can be far off."}, "notes": ["The gradients are for atoms at rest. Vzz is the tensor's principal value of largest size. A coupling is the size of eQVzz/h, for the isotope's tabulated quadrupole moment Q (Stone, IAEA, INDC(NDS)-0833, 2021). A site's number counts its element's sites in the structure's order."], "caution": "Some of these results are doubtful; see the notes after them.", "values": {"sites": {"Ba": {"Vzz_1e21_V_per_m2": -4.16, "asymmetry": 0.73, "isotope": "137Ba", "quadrupole_coupling_size_MHz": 23.7, "highest_NQR_line_MHz": 12.9}, "Ag1": {"Vzz_1e21_V_per_m2": -2.72, "asymmetry": 0.62}, "Ag2": {"Vzz_1e21_V_per_m2": -2.57, "asymmetry": 0.17}, "Ag3": {"Vzz_1e21_V_per_m2": 6.1, "asymmetry": 0.73}, "Ga1": {"Vzz_1e21_V_per_m2": 2.29, "asymmetry": 0.37, "Vzz_axis": "along c", "isotope": "69Ga", "quadrupole_coupling_size_MHz": 9.46, "highest_NQR_line_MHz": 4.84}, "Ga2": {"Vzz_1e21_V_per_m2": -3.1, "asymmetry": 0.11, "Vzz_axis": "towards a neighbouring Ag", "isotope": "69Ga", "quadrupole_coupling_size_MHz": 12.8, "highest_NQR_line_MHz": 6.43}}}, "structure": {"cell": {"a": 17.046, "b": 4.432, "c": 7.938, "beta": 114.62}, "sites": [["Ba", "4i", 0.155, 0, 0.0693], ["Ag", "4i", 0.033, 0, 0.3626], ["Ag", "4i", 0.3181, 0, 0.5601], ["Ag", "4i", 0.4117, 0, 0.3398], ["Ga", "4i", 0.1855, 0, 0.6545], ["Ga", "4i", 0.4808, 0, 0.8263]], "relaxed_in": "r²SCAN", "starting_structure": "a calculated one from the Alexandria database"}, "ground_state": {"method": "r²SCAN", "program": "dft", "energy_above_hull_meV_per_atom": 58, "magnetic_order": "none"}, "notes_on_the_results": {"notes": ["By Löwdin's projections, Ga1's p orbital along the axis of Vzz holds 0.78 electrons, and the two across it 0.86 each on average; Ga2's p orbital along the axis of Vzz holds 0.89 electrons, and the two across it 0.80 each on average. These counts move charge from anions to cations, so they compare only between sites with like neighbours, and to about 0.03 electron. In our tests an imbalance of under 0.2 electron followed the gradient poorly.", "At Ba, Ag1, Ag2 and Ag3, a coarser mesh of k-points may change the gradient by up to a quarter, or by 0.04 × 10²¹ V/m² where it is small.", "The remaining notes are on the crystal's structure and ground state.", "Another structure of this formula, one from Alexandria in space group Cmcm, lies 32 meV per atom below the crystal."]}, "run_times": {"this_property": ["r²SCAN single point with electric field gradients, 2 runs (12 atoms): 12 s (384 k-points) and 40 s (768 k-points) on 16 vCPUs.", "r²SCAN single point (12 atoms, 384 k-points): 44 s on 16 vCPUs (Intel Xeon).", "Together these used 26 vCPU-minutes."]}}